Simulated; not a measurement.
{"formula": "Ti4VN5", "space_group": "C2/m", "property": "plasma frequency and Fermi velocity", "method": {"name": "r²SCAN", "program": "The DFT code and BoltzTraP2 26.3.1", "known_error": "In our tests on 28 metals, its plasma frequencies missed the measured ones by 13% in the median and were mostly too high, most of all in the magnets Fe and FeSn, at 1.7 and 2.6 times the measured."}, "notes": ["BoltzTraP2 interpolated the bands from 6482 irreducible k-points. The sums over the Fermi surface are at 300 K, without spin–orbit coupling, averaged over magnetic domains. The plasma frequency is Drude's, unscreened. All electrons are taken to have one mean free path λ, which isn't calculated. Correlations that make electrons heavier are left out.", "These are the figures of the magnetic order that is given, and can change much with that order.", "The remaining notes are on the crystal's structure and ground state.", "A non-collinear magnetic order, of which none was calculated, may be lower.", "r²SCAN can give a metal moments that are too large, or that the real one lacks, and can choose the wrong order."], "caution": "The crystal's structure or ground state is in some doubt; see the notes after the results.", "values": {"plasma_frequency_eV": 3.06, "rms_fermi_velocity_1e5_m_per_s": 3.16, "resistivity_times_mean_free_path_1e-16_ohm_m2": 18.1, "lowest_plasma_frequency_eV": 2.68, "highest_plasma_frequency_eV": 3.41, "resistivity_times_mean_free_path_along_best_axis_1e-16_ohm_m2": 15.2, "resistivity_times_mean_free_path_along_worst_axis_1e-16_ohm_m2": 22.4}, "structure": {"cell": {"a": 9.899, "b": 2.985, "c": 7.311, "beta": 119.56}, "sites": [["Ti", "4i", 0.2041, 0, 0.802], ["Ti", "4i", 0.4029, 0, 0.6045], ["V", "2a", 0, 0, 0], ["N", "2c", 0, 0, 0.5], ["N", "4i", 0.2005, 0, 0.3007], ["N", "4i", 0.3987, 0, 0.1009]], "relaxed_in": "r²SCAN", "starting_structure": "a calculated one from the Alexandria database"}, "ground_state": {"method": "r²SCAN", "program": "dft", "energy_above_hull_meV_per_atom": 12, "magnetic_order": "antiferromagnetic"}, "notes_on_the_results": {"notes": ["The plasma frequency is 3.41 eV along b, 3.04 at 2° from a and 2.68 at 2° from the normal to the ab plane, with a root mean square of 3.06. On their own k-mesh, these sums have 0.34 states per eV and atom at the Fermi level.", "The resistivity times λ is 15.2 × 10⁻¹⁶ Ω m² along b, 18.0 at 3° from a and 22.4 at 3° from the normal to the ab plane, with a harmonic mean of 18.1.", "The remaining notes are on the crystal's structure and ground state.", "In its magnetic order, a distortion shifts atoms by up to 0.02 Å, which is averaged out in the structure that is given."]}, "run_times": {"this_property": ["r²SCAN single point with band energies, 25 runs (40 atoms, 320 k-points, spin-polarised): from 2.4 min (bands at 100 k-points) to 5.0 min (bands at 540 k-points) on 16 vCPUs (AMD EPYC), summing to 1.7 h.", "BoltzTraP2, band interpolation and Boltzmann transport, 4 runs (40 atoms, 26 bands): from 4 s (100 irreducible k-points) to 32 s (2,245 irreducible k-points) on 4 vCPUs (AMD EPYC), summing to 48 s.", "BoltzTraP2, band interpolation and Boltzmann transport (40 atoms, 26 bands, 6,482 irreducible k-points): 91 s on 32 vCPUs (AMD EPYC).", "Together these used 28 vCPU-hours."]}}